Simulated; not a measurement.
{"formula": "PbOsO3", "space_group": "Fd-3m", "property": "band gap", "method": {"name": "HSE06, without phonons or spin–orbit coupling", "program": "dft", "known_error": "In our tests HSE06 left no gap in two magnets that are measured to have one of about 1 eV or more."}, "notes": ["The calculation keeps the crystal's symmetry, so it could miss a gap that needs orbitals or charges to order, or atoms to pair.", "Spin–orbit coupling, which is left out, can open a gap in a partly filled 4d or 5d shell.", "An atomic sphere holds only a third to three quarters of a 4d or 5d ion's spin.", "The remaining notes are on the crystal's structure and ground state.", "Without a U, r²SCAN can turn an insulating oxide or halide with moments into a metal.", "The magnetic orders were compared without spin–orbit coupling, which is strong on Os, and can change which is lowest.", "r²SCAN can give a metal moments that are too large, or that the real one lacks, and can choose the wrong order."], "caution": "The crystal's structure or ground state is in some doubt; see the notes after the results.", "structure": {"origin_choice": 2, "cell": {"a": 10.342}, "sites": [["Pb", "16c", 0, 0, 0], ["Os", "16d", 0.5, 0.5, 0.5], ["O", "48f", 0.4308, 0.125, 0.125]], "relaxed_in": "r²SCAN", "starting_structure": "a calculated one from the Materials Project"}, "values": {"band_gap_eV": 0.0, "sizes_of_the_largest_moments_within_atomic_spheres_μB": {"Os": 1.07}}, "ground_state": {"method": "r²SCAN", "program": "dft", "energy_above_hull_meV_per_atom": 71, "band_gap_eV": 0.0, "band_gap_with_spin_orbit_eV": 0.0, "magnetic_order": "antiferromagnetic"}, "notes_on_the_results": {"notes": ["The remaining notes are on the crystal's structure and ground state.", "In its magnetic order, a distortion shifts atoms by up to 0.06 Å, which is averaged out in the structure that is given."]}, "run_times": {"this_property": ["HSE06 single point with band energies, 2 runs (40 atoms, 32 k-points, bands at 5 k-points, spin-polarised): 2.7 to 2.9 min each on 32 vCPUs (AMD EPYC).", "PBEsol+U single point, 6 runs (40 atoms, 4 k-points, spin-polarised): 11 to 16 s each on 4 vCPUs (AMD EPYC), summing to 81 s.", "PBEsol+U search for the lowest filling of the orbitals (40 atoms, 4 k-points, spin-polarised, light settings): 2.7 min on 4 vCPUs (AMD EPYC).", "Together these used 3.3 vCPU-hours."]}}